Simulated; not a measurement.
{"formula": "HfCuAu4", "space_group": "C2/m", "property": "Bader charges", "method": {"name": "r²SCAN, with Bader's analysis of the density", "program": "our DFT code", "known_error": "In our tests on over 100 crystals, our DFT code's and VASP's mean charges of an element differed by 0.01 e in the median, and by about 0.3 e at most, in perchlorates, where our DFT code's match a calculation with all the electrons."}, "notes": ["Sites are numbered by element in the order of the structure's list, and are given only where an element's atoms differ by 0.05 e or more.", "A Bader charge is not an oxidation state: in a salt it's usually smaller, and in an alloy it also counts how the atoms share the space.", "Our own script averages the atoms' charges, and gives any maximum of the density on a bond between two like atoms of a non-metal or metalloid to those atoms.", "Electrons between the atoms, as in an electride, count as an atom's unless the density has a maximum there.", "The values leave out spin–orbit coupling."], "values": {"mean_charges_e": {"Hf": 1.91, "Cu": 0.35, "Au": -0.56}, "charges_of_unlike_sites_e": {"Au1": -0.66, "Au2": -0.47}, "mean_basin_volumes_Å3": {"Hf": 12.5, "Cu": 12.1, "Au": 19.6}}, "structure": {"cell": {"a": 4.895, "b": 8.644, "c": 4.917, "beta": 98.41}, "sites": [["Hf", "2a", 0, 0, 0], ["Cu", "2d", 0, 0.5, 0.5], ["Au", "4g", 0, 0.3371, 0], ["Au", "4h", 0, 0.1635, 0.5]], "relaxed_in": "r²SCAN", "starting_structure": "a calculated one from the Alexandria database"}, "ground_state": {"method": "r²SCAN", "program": "our DFT code", "energy_above_hull_meV_per_atom": 63, "magnetic_order": "none"}, "run_times": {"this_property": ["Our DFT code, r²SCAN single point with Bader charges (6 atoms, 864 k-points): 49 s on 4 vCPUs (AMD EPYC)."]}}